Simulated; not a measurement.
{"formula": "Li6Si2O7", "space_group": "P-42_1m", "property": "band gap under pressure", "method": {"name": "r²SCAN, from cells of slightly less and more volume with the shape and atoms relaxed, at 0 K", "program": "dft", "known_error": "In our tests of r²SCAN on nine mostly stiff crystals without moments, the gap's dE/d ln V was on average 1.0 eV from the measured one and its dE/dP 7 meV per GPa, though a soft crystal's error per GPa can be many times that."}, "notes": ["The remaining notes are on the crystal's structure and ground state.", "The gap in r²SCAN is typically 20 to 30% too narrow, by our tests."], "structure": {"cell": {"a": 7.693, "c": 4.83}, "sites": [["Li", "4e", 0.1109, 0.6109, 0.1854], ["Li", "8f", 0.0827, 0.136, 0.2036], ["Si", "4e", 0.3558, 0.8558, 0.3212], ["O", "2c", 0, 0.5, 0.8157], ["O", "4e", 0.3692, 0.8692, 0.656], ["O", "8f", 0.0985, 0.1635, 0.7897]], "relaxed_in": "r²SCAN", "starting_structure": "a measured one from the Crystallography Open Database"}, "values": {"gap_slope_with_pressure_meV_per_GPa": 44.8, "gap_slope_with_log_volume_eV": -3.85, "least_direct_gap_slope_with_log_volume_eV": -3.77, "hydrostatic_bulk_modulus_GPa": 86.1}, "ground_state": {"method": "r²SCAN", "program": "dft", "energy_above_hull_meV_per_atom": 16, "band_gap_eV": 5.59, "magnetic_order": "none"}, "notes_on_the_results": {"notes": ["With 2% less and more volume (steps of 0.02 in ln V), and the shape and atoms relaxed, the pressure changes by +1.79 and −1.65 GPa, which is a bulk modulus of 86.1 GPa. Each 1% of volume changes a by 0.26% and c by 0.48%.", "The r²SCAN gap changes by +77 meV when squeezed and by −77 meV when stretched, so dE/d ln V is −3.85 eV and dE/dP is 44.8 meV per GPa.", "The least direct gap changes by +75 meV when squeezed and by −76 meV when stretched, so its dE/d ln V is −3.77 eV and its dE/dP is 43.8 meV per GPa."]}, "run_times": {"this_property": ["r²SCAN relaxation in a fixed cell, 5 runs (30 atoms, 128 k-points): from 13 s (2 steps) to 22 s (5 steps) on 16 vCPUs (AMD EPYC), summing to 91 s.", "r²SCAN single point with band energies, 3 runs (30 atoms, 45 k-points, bands at 31 k-points): 10 to 13 s each on 16 vCPUs (AMD EPYC), summing to 35 s.", "Together these used 34 vCPU-minutes."]}}